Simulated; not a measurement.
{"formula": "C15H15Cl5Cu5N3S3", "space_group": "Cm", "property": "Bader charges", "method": {"name": "r²SCAN+rVV10, with Bader's analysis of the density", "program": "our DFT code", "known_error": "In our tests on over 100 crystals, our DFT code's and VASP's mean charges of an element differed by 0.01 e in the median, and by about 0.3 e at most, in perchlorates, where our DFT code's match a calculation with all the electrons."}, "notes": ["Sites are numbered by element in the order of the structure's list, and are given only where an element's atoms differ by 0.05 e or more.", "A Bader charge is not an oxidation state: in a salt it's usually smaller, and in an alloy it also counts how the atoms share the space.", "Our own script averages the atoms' charges, and gives any maximum of the density on a bond between two like atoms of a non-metal or metalloid to those atoms.", "The remaining notes are on the crystal's structure and ground state.", "r²SCAN binds monovalent Cu in halides too weakly against divalent Cu and the metal, by 0.3 to 0.5 eV for each Cu atom in our tests against measurement. So it makes the real CuCl, CuBr and CuI unstable, and halides with less Cu too stable.", "r²SCAN+rVV10 puts Cu's and Ag's filled d levels too high, so such a compound's gap is typically 0.6 to 1.1 eV too narrow, and can close."], "structure": {"cell": {"a": 10.654, "b": 20.522, "c": 5.275, "beta": 107}, "sites": [["N", "2a", 0, 0, 0], ["N", "4b", 0.0169, 0.2301, 0.3301], ["H", "2a", 0.0693, 0, 0.9009], ["H", "4b", 0.0181, 0.1909, 0.4514], ["H", "4b", 0.1515, 0.1851, 0.1748], ["H", "4b", 0.1674, 0.281, 0.8933], ["H", "4b", 0.3294, 0.3949, 0.2508], ["H", "4b", 0.3806, 0.123, 0.1966], ["H", "4b", 0.3814, 0.2226, 0.4742], ["H", "4b", 0.4954, 0.3997, -0.0033], ["Cu", "2a", 0.5032, 0, 0.061], ["Cu", "4b", 0.1904, 0.4086, 0.6488], ["Cu", "4b", 0.3326, 0.0626, 0.6409], ["C", "2a", 0.8156, 0, 0.2699], ["C", "4b", 0.0257, 0.3373, 0.0257], ["C", "4b", 0.0952, 0.2291, 0.1712], ["C", "4b", 0.1017, 0.282, 0.0162], ["C", "4b", 0.3625, 0.4413, 0.1962], ["C", "4b", 0.4409, 0.2182, 0.3404], ["C", "4b", 0.4424, 0.1643, 0.1883], ["C", "4b", 0.4554, 0.4427, 0.0619], ["S", "2a", 0.694, 0, 0.4351], ["S", "4b", 0.0338, 0.4074, 0.8429], ["Cl", "2a", 0.33, 0, 0.2697], ["Cl", "4b", 0.1519, 0.1054, 0.6812], ["Cl", "4b", 0.3167, 0.3226, 0.6618]], "relaxed_in": "r²SCAN+rVV10", "starting_structure": "a measured one from the Crystallography Open Database"}, "values": {"mean_charges_e": {"N": -1.35, "H": 0.21, "Cu": 0.55, "C": 0.17, "S": -0.31, "Cl": -0.68}, "charges_of_unlike_sites_e": {"H1": 0.5, "H2": 0.5, "H3": 0.12, "H4": 0.15, "H5": 0.12, "H6": 0.11, "H7": 0.15, "H8": 0.15, "C1": -0.15, "C2": -0.17, "C3": 0.49, "C4": 0.04, "C5": 0.03, "C6": 0.46, "C7": 0.03, "C8": 0.48, "Cl1": -0.63, "Cl2": -0.69, "Cl3": -0.7}, "mean_basin_volumes_Å3": {"N": 13.6, "H": 4.9, "Cu": 14.5, "C": 10.0, "S": 20.0, "Cl": 30.9}}, "ground_state": {"method": "r²SCAN+rVV10", "program": "our DFT code", "energy_above_hull_meV_per_atom": 190, "magnetic_order": "none"}, "notes_on_the_results": {"notes": ["The remaining notes are on the crystal's structure and ground state.", "Its volume ends 6% smaller than in the measured structure from which it began. The calculation leaves out thermal and zero-point expansion."]}, "run_times": {"this_property": ["Our DFT code, r²SCAN+rVV10 single point with Bader charges (46 atoms, 72 k-points): 55 s on 16 vCPUs (AMD EPYC)."]}}